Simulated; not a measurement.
{"formula": "Ti3InGa2", "space_group": "P4/mmm", "property": "electric field gradients and quadrupole couplings", "method": {"name": "r²SCAN", "program": "dft", "known_error": "In our tests on 74 crystals, 83 quadrupole couplings of various elements lay typically 10% from the measured ones, and within 25% four times in five, though small ones can be far off."}, "notes": ["The gradients are for atoms at rest. Vzz is the tensor's principal value of largest size. A coupling is the size of eQVzz/h, for the isotope's tabulated quadrupole moment Q (Stone, IAEA, INDC(NDS)-0833, 2021). A site's number counts its element's sites in the structure's order.", "Spin–orbit coupling is left out, which can move the gradients at and beside In. In our tests it moved some heavy elements' by next to nothing, and Bi's in Bi₂Se₃ by over half."], "caution": "Some of these results are doubtful; see the notes after them.", "structure": {"cell": {"a": 2.878, "c": 12.035}, "sites": [["Ti", "1a", 0, 0, 0], ["Ti", "2g", 0, 0, 0.3129], ["In", "1d", 0.5, 0.5, 0.5], ["Ga", "2h", 0.5, 0.5, 0.1582]], "relaxed_in": "r²SCAN", "starting_structure": "a calculated one from the Alexandria database"}, "values": {"sites": {"Ti1": {"Vzz_1e21_V_per_m2": 3.24, "asymmetry": 0.0, "isotope": "49Ti", "quadrupole_coupling_size_MHz": 19.3, "highest_NQR_line_MHz": 4.14}, "Ti2": {"Vzz_1e21_V_per_m2": 3.61, "asymmetry": 0.0, "isotope": "49Ti", "quadrupole_coupling_size_MHz": 21.6, "highest_NQR_line_MHz": 4.62}, "In": {"Vzz_1e21_V_per_m2": -10.8, "asymmetry": 0.0, "isotope": "115In", "quadrupole_coupling_size_MHz": 201, "highest_NQR_line_MHz": 33.6}, "Ga": {"Vzz_1e21_V_per_m2": -8.31, "asymmetry": 0.0, "Vzz_axis": "along c", "isotope": "69Ga", "quadrupole_coupling_size_MHz": 34.3, "highest_NQR_line_MHz": 17.2}}}, "ground_state": {"method": "r²SCAN", "program": "dft", "energy_above_hull_meV_per_atom": 23, "magnetic_order": "none"}, "notes_on_the_results": {"notes": ["By Löwdin's projections, Ga's p orbital along the axis of Vzz holds 1.00 electrons, and the two across it 0.77 each on average. These counts move charge from anions to cations, so they compare only between sites with like neighbours, and to about 0.03 electron. In our tests such counts followed large changes of a gradient, but not always those of about 10%.", "At Ti1, Ti2 and In, a coarser mesh of k-points may change the gradient by up to a quarter, or by 0.04 × 10²¹ V/m² where it is small."]}, "run_times": {"this_property": ["r²SCAN single point with electric field gradients (6 atoms, 3,920 k-points): 11 s on 16 vCPUs (AMD EPYC).", "r²SCAN single point with electric field gradients (6 atoms, 1,936 k-points): 21 s on 4 vCPUs (AMD EPYC).", "r²SCAN single point (6 atoms, 900 k-points): 17 s on 4 vCPUs (AMD EPYC).", "Together these used 5.5 vCPU-minutes."]}}